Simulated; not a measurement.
{"formula": "YZn3N3", "space_group": "P6_3/mmc", "property": "point defect", "of": {"defect": "Li on Zn's site", "site": ["Zn", "4f", "1/3", "2/3", 0.6329]}, "method": {"name": "HSE06 supercell at one k-point, with the atoms held where r²SCAN left them after a search in PBEsol, and corrected for its size", "program": "VASP 6.6.1, with our DFT code for the band gap and the permittivities, and pydefect 0.10.1 for the correction", "known_error": "Only two deep acceptors' levels were checked, which were 0.06 and 0.13 eV deeper than measured."}, "notes": ["Charges from +1 to −1 were calculated, in a supercell of 126 atoms whose images lie 10.2 Å apart. There, at one mean-value k-point, away from Γ, VASP relaxed nine defect structures with PBEsol, and then, with r²SCAN, the best at each charge that the defect held. A relaxation stops, often at its first step in the second functional, once it is predicted to gain under 4 meV more in the first or 8 meV in the second, and that gain is counted. One that runs out of steps may have up to 50 meV left. The size correction (after Kumagai and Oba) uses a static permittivity of 21 to 22 by axis. Of two sites it is on the one that is lowest at a charge of −1, by 0.57 eV in PBEsol. Its other charges were started only there, and on another site its levels may differ.", "Only the nearest neighbours are listed, so longer bonds may be left out."], "caution": "Some of these results are doubtful; see the notes after them.", "structure": {"cell": {"a": 3.4, "c": 17.219}, "sites": [["Y", "2a", 0, 0, 0], ["Zn", "2c", "1/3", "2/3", 0.25], ["Zn", "4f", "1/3", "2/3", 0.6329], ["N", "2d", "1/3", "2/3", 0.75], ["N", "4f", "1/3", "2/3", 0.0802]], "relaxed_in": "r²SCAN", "starting_structure": "a guess, made by putting other elements into a structure that a learned potential had relaxed, and scaling its cell"}, "values": {"host_band_gap_eV": 1.84, "stable_charges": [0, -1], "transition_levels": [{"charges": "0/-1", "above_valence_band_eV": null, "below_conduction_band_eV": null}]}, "ground_state": {"method": "r²SCAN", "program": "our DFT code", "energy_above_hull_meV_per_atom": 0, "magnetic_order": "none"}, "notes_on_the_results": {"notes": ["VASP then ran HSE06 on two of the defect's structures and on the perfect cell, with the atoms held. Those are the states that were stable in r²SCAN or might become so, and the hybrid hasn't tested any other charge. The valence-band top is the perfect cell's highest level, moved by r²SCAN's step from its k-point to the true top, and the gap of 1.8 eV is HSE06's by our DFT code.", "A carrier is widely spread in the hybrid. In so small a cell its exchange with itself and the size correction then make its level too deep, so that isn't settled. In our tests such acceptors came out 0.15 to 0.35 eV deeper than measured.", "As the Fermi level rises through the gap, the defect's charge goes from 0 to −1. (0/−1) isn't settled, and came out 0.03 eV above the valence-band top and 1.81 eV below the conduction-band bottom. No positive state was found to be stable in the gap.", "Counting from the valence-band top, the study from r²SCAN's energies, in the same gap, has (0/−1) shallow, about 0.026 eV from the valence-band top by a hydrogen-like model.", "At a charge of −1, it has 4 N at 2.01 to 2.25 Å, where Zn had 4 N at 2.02 to 2.16 Å. At a charge of 0, with one unpaired electron, it has 4 N at 2.02 to 2.24 Å, where Zn had 4 N at 2.02 to 2.16 Å.", "At a charge of 0 a carrier has a wide orbital, which in so small a cell gains up to 0.08 eV too much by exchange with itself, so it may be bound that much less.", "The remaining notes are on the crystal's structure and ground state.", "At its size, the gap in r²SCAN is typically 20 to 40% too narrow, by our tests, and can be under half the real one."]}, "run_times": {"this_property": ["Our DFT code, r²SCAN single point (14 atoms, 98 k-points): 8 s on 4 vCPUs (AMD EPYC).", "Our DFT code, HSE06 single point (14 atoms, 128 k-points): 29 s on 16 vCPUs (AMD EPYC).", "Our DFT code, r²SCAN single point with band energies (14 atoms, 162 k-points, bands at 4 k-points): 10 s on 4 vCPUs (AMD EPYC).", "Our DFT code, r²SCAN DFPT Γ-point phonons, permittivity and Born charges with their ground state (14 atoms, 162 k-points, 507-point k-mesh for the density and further k-points of its own for the field's response): 88 s on 16 vCPUs (AMD EPYC).", "pydefect, finite-size charge corrections, 12 runs: 2 to 4 s each on 4 vCPUs, summing to 32 s.", "Its runs, timed or not, include those on the perfect crystal, and the semilocal search for the defect's structures."]}}